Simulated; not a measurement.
{"formula": "ZrGeO4", "space_group": "I4_1/a", "property": "vacancy", "of": {"defect": "Zr vacancy", "charge": 0}, "method": {"name": "r²SCAN supercell, relaxed in a fixed cell", "program": "dft", "known_error": "In 25 pure metals the vacancy's energy was 0.3 eV from the measured one on average and up to 1.1 eV off, and five vacancies other than O's in compounds with a gap were 0.2 to 1.1 eV too low; no alloy or metallic compound was checked, and of magnetic compounds only two oxides, whose O vacancies were 0.3 and 0.9 eV too high."}, "notes": ["Those differ slightly, which adds to the error of any difference between the runs, and can by itself fail a check.", "It is in a supercell of 108 atoms that repeats every 10.6 Å.", "In the compound the chemical potential of Zr is at most its element's, and wherever it is lower, the vacancy costs less by as much.", "Only the neutral defect was calculated, though in a crystal with a gap a charged one may cost less.", "The remaining notes are on the crystal's structure and ground state.", "The gap in r²SCAN is typically 20 to 30% too narrow, by our tests."], "caution": "Some of these results are doubtful; see the notes after them.", "values": {"formation_energy_with_its_atom_put_in_its_element_eV": 17.23, "element_as": "ω-Zr (space group P6/mmm, lower in r²SCAN than its usual form)", "change_of_net_moment_muB": 0.0}, "structure": {"origin_choice": 2, "cell": {"a": 4.872, "c": 10.595}, "sites": [["Zr", "4a", 0, 0.25, 0.125], ["Ge", "4b", 0, 0.25, 0.625], ["O", "16f", 0.172, 0.0166, 0.2935]], "relaxed_in": "r²SCAN", "starting_structure": "a measured one from the Crystallography Open Database"}, "ground_state": {"method": "r²SCAN", "program": "dft", "energy_above_hull_meV_per_atom": 0, "magnetic_order": "none"}, "notes_on_the_results": {"notes": ["With no atom moved, it would take 20.77 eV in a run without spin, and perhaps far less with spin.", "Relaxing moves the nearest atoms: 8 O by between 0.84 Å inwards and 0.25 Å outwards. That counts only the distance from the site, and the whole move is up to 2.01 Å. The distances that shorten by 0.4 Å or more, to under 3.6 Å, are 1 Ge–O from 2.73 to 1.85 Å, 1 Ge–Zr from 3.60 to 3.17 Å, 1 O–O from 2.71 to 1.43 Å, 1 O–O from 3.27 to 1.45 Å, 1 Ge–O from 2.73 to 2.09 Å, 2 Ge–O from 2.73 to 2.29 Å and 12 more, which may include new bonds. One further Ge atom moves by 0.8 Å.", "The crystal's gap in r²SCAN is 4.60 eV, and the vacancy leaves 2.0 electrons in it, about 0.4 eV above the valence band, and 2.0 empty states in it, about 4.2 eV above the valence band. Further filled levels lie up to about 0.3 eV above the valence band.", "A learned potential (PET-OMat) gave DFT its first guess. It also pushed the atoms around this vacancy to look for other minima, and the lowest that it reached in that way led DFT to a higher form. Six further starting structures for DFT had a new bond or two between the vacancy's anions. One of those gave the lowest form. Also relaxed: the same site from a pushed guess, 1.04 eV higher (its largest move is O's 1.07 Å and its shortest new contact is O–O at 1.46 Å); the same site from its first guess, 1.23 eV higher (its largest move is O's 0.34 Å); the same site from a starting structure with bonded anions, 1.74 eV higher (its largest move is O's 0.83 Å and its shortest new contact is O–O at 1.31 Å)."]}, "run_times": {"this_property": ["The learned potential PET-OMat, relaxations of a supercell with a vacancy (107 atoms, 1 defect position): 95 s on 16 vCPUs (AMD EPYC).", "r²SCAN relaxation in a fixed cell, 18 runs (4 k-points): from 35 s (107 atoms, 5 steps) to 3.4 min (107 atoms, spin-polarised, 11 steps) on 16 vCPUs (AMD EPYC), summing to 29 min.", "r²SCAN single point, 32 runs (107 atoms): from 36 s (4 k-points, spin-polarised) to 1.9 min (3×3×3 k-mesh) on 16 vCPUs (AMD EPYC), summing to 26 min.", "r²SCAN single point, 3 runs: from 5 s (12 atoms, 36 k-points) to 1.9 min (107 atoms, 4 k-points) on 4 vCPUs, summing to 2.0 min.", "r²SCAN single point, 2 runs (107 atoms, 4 k-points, spin-polarised): 1.9 to 2.5 min each on 16 vCPUs (AMD EPYC).", "Together these used 16 vCPU-hours.", "Its runs, timed or not, include those on the perfect crystal, but not any shared ones behind its element's energy."]}}